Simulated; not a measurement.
{"formula": "InAlSb2", "space_group": "I-42d", "property": "point defect", "of": {"defect": "Mg on In's site"}, "method": {"name": "r²SCAN+rVV10 supercell at one k-point, searched from several starting structures in PBEsol, corrected for its size, and set against HSE06's band edges", "program": "VASP 6.6.1, with our DFT code for the band edges and the permittivity, and pydefect 0.10.1 for the correction", "known_error": "Twenty-four acceptors' levels were 0.26 eV from measured ones on average, and mostly too deep; formation energies were 0.5 eV off for Schottky and Frenkel pairs, nearly all in halides, and a like calculation of neutral oxygen vacancies was 0.8 eV off."}, "notes": ["Charges from +1 to −1 were calculated, in a supercell of 48 atoms whose images lie 11.8 Å apart. There, at one mean-value k-point, away from Γ, VASP relaxed six defect structures with PBEsol, and then, with r²SCAN+rVV10, the best at each charge that the defect held. A relaxation stops, often at its first step in the second functional, once it is predicted to gain under 4 meV more in the first or 8 meV in the second, and that gain is counted. One that runs out of steps may have up to 50 meV left. The size correction (after Kumagai and Oba) uses a static permittivity of 13.6 to 13.8 by axis.", "Only the nearest neighbours are listed, so longer bonds may be left out.", "The remaining notes are on the crystal's structure and ground state.", "Without spin–orbit coupling, a narrow gap in r²SCAN+rVV10 of a compound of Sb, Te, Hg or Tl can be too wide as well as too narrow.", "With spin–orbit coupling a gap in r²SCAN+rVV10 is usually too narrow, so it needn't be nearer the real one than the gap without."], "structure": {"cell": {"a": 6.335, "c": 12.634}, "sites": [["In", "4a", 0, 0, 0], ["Al", "4b", 0, 0, 0.5], ["Sb", "8d", 0.271, 0.25, 0.125]], "relaxed_in": "r²SCAN+rVV10", "starting_structure": "a calculated one from the Alexandria database"}, "values": {"host_band_gap_eV": 1.33, "stable_charges": [0, -1], "transition_levels": [{"charges": "0/-1", "above_valence_band_eV": 0.03, "below_conduction_band_eV": 1.3, "kind": "shallow acceptor"}], "formation_energy_with_fermi_level_at_valence_band_top_eV": {"0": 0.76, "-1": 0.78}, "formation_energy_with_fermi_level_in_mid_gap_eV": 0.12, "growth_for_these_energies": {"favours_the_defect": "most", "chemical_potentials_from_elements_at_0_K_eV": {"Mg": -0.82, "In": -0.41}, "in_equilibrium_with": ["elemental Sb", "solid AlSb from the Materials Project", "solid Mg₃Sb₂ from the Materials Project"]}}, "ground_state": {"method": "r²SCAN+rVV10", "program": "our DFT code", "energy_above_hull_meV_per_atom": 0, "magnetic_order": "none"}, "notes_on_the_results": {"notes": ["Aligned by the mean electrostatic potential, HSE06's valence-band top lies 0.17 eV below r²SCAN+rVV10's, and its conduction-band bottom 0.07 eV above r²SCAN+rVV10's, whose gap is 1.09 eV with the supercell's settings. These values leave out spin–orbit coupling, which narrows the ground state's gap by 0.20 eV. Unless it is said below, a deep level stays put while those edges move, so its depth changes by that edge's shift.", "The level (0/−1) is shallow: no deeper state of its hole was found by a search that began in PBEsol, and a hydrogen-like model with a calculated band mass of 0.36 free-electron masses binds it by roughly 0.026 eV.", "At a charge of −1, it has 4 Sb at 2.78 Å, where In had 4 Sb at 2.82 Å.", "With the Fermi level less than 0.55 eV below the conduction-band bottom its energy is below zero, so it would form until it had pushed the Fermi level back."]}, "run_times": {"this_property": ["Our DFT code, r²SCAN single point, 2 runs (8 atoms): 6 s (36 k-points) and 11 s (147 k-points) on 4 vCPUs (AMD EPYC).", "Our DFT code, r²SCAN single point with band energies, 3 runs (8 atoms): from 6 s (36 k-points, bands at 7 k-points) to 11 s (36 k-points, bands at 39 k-points) on 4 vCPUs (AMD EPYC), summing to 26 s.", "Our DFT code, HSE06 single point with band energies (8 atoms, 75 k-points, bands at 2 k-points): 57 s on 16 vCPUs (AMD EPYC).", "Our DFT code, r²SCAN DFPT Γ-point phonons, permittivity and Born charges with their ground state (8 atoms, 5×5×5 k-mesh, further k-points of its own for the field's response): 41 s on 16 vCPUs (AMD EPYC).", "pydefect, finite-size charge corrections, 5 runs: 2 to 3 s each on 4 vCPUs (AMD EPYC), summing to 13 s.", "Its runs, timed or not, include those on the perfect crystal, and any on an element, but not those behind its hull of competing phases."]}}